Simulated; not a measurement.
{"formula": "NbCoRhPd", "space_group": "Pmmm", "property": "Bader charges", "method": {"name": "r²SCAN, with Bader's analysis of the density", "program": "our DFT code", "known_error": "In our tests on over 100 crystals, our DFT code's and VASP's mean charges of an element differed by 0.01 e in the median, and by about 0.3 e at most, in perchlorates, where our DFT code's match a calculation with all the electrons."}, "notes": ["A Bader charge is not an oxidation state: in a salt it's usually smaller, and in an alloy it also counts how the atoms share the space.", "Our own script averages the atoms' charges, and gives any maximum of the density on a bond between two like atoms of a non-metal or metalloid to those atoms.", "Electrons between the atoms, as in an electride, count as an atom's unless the density has a maximum there.", "The remaining notes are on the crystal's structure and ground state.", "r²SCAN puts the magnetic metals Cr, Fe and Co too low in energy beside many of their compounds, so one that has been made can seem unstable, most of all where that element is among its competing phases.", "r²SCAN can give a metal moments that are too large, or that the real one lacks, and can choose the wrong order."], "structure": {"cell": {"a": 3.748, "b": 3.827, "c": 3.926}, "sites": [["Nb", "1a", 0, 0, 0], ["Co", "1d", 0.5, 0, 0.5], ["Rh", "1f", 0.5, 0.5, 0], ["Pd", "1g", 0, 0.5, 0.5]], "relaxed_in": "r²SCAN", "starting_structure": "a calculated one from the Alexandria database"}, "values": {"mean_charges_e": {"Nb": 1.39, "Co": -0.01, "Rh": -0.7, "Pd": -0.68}, "mean_basin_volumes_Å3": {"Nb": 12.5, "Co": 11.8, "Rh": 16.1, "Pd": 15.9}}, "ground_state": {"method": "r²SCAN", "program": "our DFT code", "energy_above_hull_meV_per_atom": 64, "magnetic_order": "antiferromagnetic"}, "run_times": {"this_property": ["Our DFT code, r²SCAN single point with Bader charges (8 atoms, 800 k-points, spin-polarised): 24 s on 16 vCPUs (Intel Xeon)."]}}